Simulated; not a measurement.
{"formula": "Mg2InWO6", "space_group": "P1", "property": "piezoelectric response", "method": {"name": "r²SCAN+U (U = 3 eV on W), from the Berry phases and stresses of strained cells, the Born charges and the vibrations at Γ, at 0 K, with those charges from Berry phases, and with the electronic permittivity in HSE06, in its magnetic order", "program": "dft", "known_error": "In our tests of r²SCAN on three crystals like wurtzite, d₃₃ was 2 to 20% from the measured one, and a soft crystal's coefficients, or those whose electrons' and atoms' parts largely cancel, can be much further off; none of those tests was on a magnet."}, "notes": ["Perturbation theory here doesn't take r²SCAN with spin, so the electronic permittivity, on which k² and g rest in part, is HSE06's. In our tests HSE06's electronic permittivity was 5% below the measured one in MnO, and 7 to 25% below PBEsol+U's in four oxides.", "The coefficients are the independent ones of one domain, in Voigt's notation, with x along a and y in the plane of a and b. e is for a held strain, and d for a free crystal. Both change sign in the inverted crystal.", "The values leave out spin–orbit coupling.", "The remaining notes are on the crystal's structure and ground state.", "The gap in r²SCAN+U may be too narrow, but a U on Mo or W can also open a gap in a crystal that is really a metal.", "The magnetic orders were compared without spin–orbit coupling, which is strong on W, and can change which is lowest.", "r²SCAN+U can choose the wrong magnetic order, or give one to a crystal that really has none.", "A U can give moments to a compound with one d electron that really has none, as it does the metal SrVO₃, and VO₂, whose ions really pair."], "caution": "The crystal's structure or ground state is in some doubt; see the notes after the results.", "structure": {"cell": {"a": 5.197, "b": 5.23, "c": 5.577, "alpha": 62.21, "beta": 62.53, "gamma": 60.97}, "sites": [["Mg", "1a", 0, 0, 0], ["Mg", "1a", 0.5013, 0.4847, 0.5068], ["In", "1a", 0.2922, 0.2778, 0.1439], ["W", "1a", 0.7945, 0.7934, 0.6183], ["O", "1a", 0.0532, 0.706, 0.8118], ["O", "1a", 0.1832, 0.5998, 0.3284], ["O", "1a", 0.4066, 0.0739, 0.8097], ["O", "1a", 0.6056, 0.8716, 0.3378], ["O", "1a", 0.6928, 0.4071, 0.8166], ["O", "1a", 0.8797, 0.1851, 0.3257]], "relaxed_in": "r²SCAN+U (U = 3 eV on W)", "starting_structure": "a calculated one from the Alexandria database"}, "values": {"largest_longitudinal_e_C_per_m2": 1.11, "largest_longitudinal_d_pC_per_N": 7.1, "largest_shear_d_pC_per_N": 10.0, "size_of_hydrostatic_d_pC_per_N": 2.3, "largest_longitudinal_g_mV_m_per_N": 46.7, "largest_thickness_coupling_k2_percent": 3.1, "largest_shear_thickness_coupling_k2_percent": 4.6, "largest_clamped_film_e31f_C_per_m2": 1.22, "largest_harvesting_figure_GPa": 9.5, "e_C_per_m2": {"e11": 0.13, "e12": 0.47, "e13": 0.18, "e14": -0.03, "e15": 0.48, "e16": -0.38, "e21": -0.47, "e22": 0.17, "e23": -0.09, "e24": 0.3, "e25": -0.16, "e26": 0.34, "e31": -0.18, "e32": -0.19, "e33": -0.36, "e34": 0.06, "e35": 0.44, "e36": -0.29}, "d_pC_per_N": {"d11": 0.0, "d12": 1.7, "d13": 0.0, "d14": -0.6, "d15": 6.8, "d16": -4.8, "d21": -2.8, "d22": 2.2, "d23": -0.2, "d24": 4.3, "d25": -2.7, "d26": 4.6, "d31": 0.2, "d32": -0.2, "d33": -1.3, "d34": 0.5, "d35": 6.1, "d36": -3.8}}, "ground_state": {"method": "r²SCAN+U", "program": "dft", "energy_above_hull_meV_per_atom": 60, "magnetic_order": "ferromagnetic"}, "notes_on_the_results": {"notes": ["Elastic constants, with the atoms free and no field: C₁₁ = 293, C₁₂ = 131, C₁₃ = 102, C₂₂ = 275, C₂₃ = 112, C₃₃ = 258, C₄₄ = 80.4, C₅₅ = 75.7 and C₆₆ = 85.1 GPa, among others.", "The longitudinal e is largest in size along (x, y, z) = (0.72, −0.56, 0.41), at +1.11 C/m². Of that, −0.02 comes from the electrons with the atoms held, and +1.13 from the atoms' shifts.", "A plate's most nearly longitudinal thickness vibration has a coupling k² of up to 3.1%, with the plate's normal along (x, y, z) = (0.72, −0.55, 0.42). Along it, the static permittivity with the cell held is 15.9, and the stiffness against stretching is 263 GPa. A shear thickness vibration's k² is up to 4.6%, with the normal along (x, y, z) = (−0.34, 0.93, −0.14). Its motion is along (x, y, z) = (0.66, 0.36, 0.66), with an e of 0.63 C/m² in size and a stiffness at zero field of 67.5 GPa. The static permittivity along that normal is 13.7.", "In a film that its substrate holds in the plane, the transverse coefficient e₃₁,f, which is the charge on its faces for a stretch in the plane, is up to 1.22 C/m² in size, with the film's normal along (x, y, z) = (0.68, −0.31, 0.66). With that normal, e₃₁,f is −1.22 C/m² for a stretch along (x, y, z) = (0.73, 0.37, −0.58), against −0.41 for one across that. Of the −1.22, −0.08 comes from the electrons with the atoms held, and −1.14 from the atoms' shifts. The harvesting figure e₃₁,f²/ε is up to 9.5 GPa, with the normal along (x, y, z) = (0.69, −0.36, 0.62), where e₃₁,f is 1.21 C/m² in size and the film's relative permittivity is 17.6.", "In size, the largest longitudinal d is 7.1 pC/N, along (x, y, z) = (0.71, −0.52, 0.48). The largest voltage coefficient g of a plate with electrodes on its faces, which is d over the free crystal's permittivity, both along its normal, is 46.7 mV m/N, along (x, y, z) = (0.71, −0.57, 0.42). The largest shear coefficient of any cut is 10.0 pC/N in size, with the field along (x, y, z) = (0.21, −0.57, 0.80), and the shear in a plane that contains the field. The hydrostatic coefficient, which is the polarisation that an equal pressure on all sides gives, is 2.3 pC/N in size.", "For comparison, the crystal was relaxed again and calculated wholly in PBEsol, with a U of 6.2 eV on W. Its volume there is 0.2% larger. Its gap on the k-mesh is then 1.95 eV. That gives a largest longitudinal e of 1.05 C/m² and d of 7.3 pC/N. That relaxation, and any run in PBEsol with phonons or Berry phases, count in this record's times, but not in its values.", "The remaining notes are on the crystal's structure and ground state.", "The lowest calculated mixture of competing phases rests on the fitted energy of W, with which that metal's compounds are usually off by 0.1 eV for each of its atoms, and seldom by over 0.3. Alloys and other metal-rich compounds of W are left out in r²SCAN+U, and one of them might lower the mixture."]}, "run_times": {"this_property": ["r²SCAN+U finite-difference Γ-point phonons with their ground state (10 atoms, 150 k-points, spin-polarised): 6.4 min on 16 vCPUs (Intel Xeon).", "r²SCAN+U single point with Berry-phase polarisation, 74 runs (10 atoms, spin-polarised): from 10 s (6×6×6 k-mesh) to 58 s (294 k-points) on 16 vCPUs, summing to 28 min.", "HSE06 single point (10 atoms, 48 k-points, spin-polarised): 76 s on 16 vCPUs (AMD EPYC).", "HSE06 DFPT permittivity and Born charges with their ground state (10 atoms, 48 k-points, further k-points of its own for the field's response, spin-polarised): 5.9 min on 16 vCPUs (AMD EPYC).", "PBEsol+U single point, 4 runs (10 atoms, spin-polarised): from 13 s to 17 s (both of those: 48 k-points, light settings) on 4 vCPUs, summing to 61 s.", "PBEsol+U search for the lowest filling of the orbitals, 2 runs (10 atoms, 3×3×3 k-mesh, spin-polarised, light settings): 11 to 38 s each on 4 vCPUs (Intel Xeon).", "PBEsol+U relaxation, 2 runs (10 atoms, spin-polarised): 20 s (100 k-points, 8 steps) and 20 s (7×7×7 k-mesh, 2 steps) on 16 vCPUs (AMD EPYC).", "PBEsol+U single point with band energies, 2 runs (10 atoms, 7×7×7 k-mesh, spin-polarised): 15 s (bands at 22 k-points) and 23 s (bands at 263 k-points) on 16 vCPUs (AMD EPYC).", "PBEsol+U DFPT Γ-point phonons, permittivity and Born charges with their ground state (10 atoms, 5×5×5 k-mesh, further k-points of its own for the field's response, spin-polarised): 2.1 min on 16 vCPUs (Intel Xeon).", "PBEsol+U single point with Berry-phase polarisation, 13 runs (10 atoms, 5×5×5 k-mesh, spin-polarised): 13 to 34 s each on 4 vCPUs (AMD EPYC), summing to 5.1 min.", "Together these used 13 vCPU-hours."]}}